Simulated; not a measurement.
{"formula": "Sb2S6O21", "space_group": "P-1", "property": "refractive index and optical absorption", "method": {"name": "r²SCAN+rVV10 by independent particles, moved to HSE06's gap, without excitons, local fields, phonons or spin–orbit coupling", "program": "dft", "known_error": "In our tests on 54 crystals with direct gaps over 1.2 eV, it missed the refractive index measured below the gap by 3% on average, while Abbe numbers were about a quarter too high, and absorption near the edge was often only half the measured."}, "notes": ["Local fields would lower the index and the absorption most for light polarised perpendicular to its layers. In our tests on four layered semiconductors, that index less the one within the layers was 0.2 to 0.6 too high, so a large birefringence may be half the real one, and a small one many times too small or of the wrong sign. If p, d or f levels of Sb form a band edge, spin–orbit coupling mixes them, which can brighten a weak or forbidden transition, though not one that parity forbids, and can shrink the spread between polarisations.", "Coordinates of k are in the reciprocal axes of the conventional cell.", "The remaining notes are on the crystal's structure and ground state.", "The gap in r²SCAN+rVV10 is typically 20 to 30% too narrow, by our tests.", "With spin–orbit coupling a gap in r²SCAN+rVV10 is usually too narrow, so it needn't be nearer the real one than the gap without."], "caution": "Some of these results are doubtful; see the notes after them.", "structure": {"cell": {"a": 6.625, "b": 9.602, "c": 12.172, "alpha": 87.78, "beta": 83.79, "gamma": 83.77}, "sites": [["Sb", "2i", 0.211, 0.4079, 0.2856], ["Sb", "2i", 0.2356, 0.0819, 0.7436], ["S", "2i", 0.0878, 0.3231, 0.9243], ["S", "2i", 0.1097, 0.7005, 0.4563], ["S", "2i", 0.2863, 0.0247, 0.2078], ["S", "2i", 0.3464, 0.4357, 0.7556], ["S", "2i", 0.4301, 0.8091, 0.9096], ["S", "2i", 0.4722, 0.7721, 0.5469], ["O", "2i", 0.0026, 0.2937, 0.4357], ["O", "2i", 0.0548, 0.3405, 0.0404], ["O", "2i", 0.0667, 0.6255, 0.1454], ["O", "2i", 0.0818, 0.8239, 0.3876], ["O", "2i", 0.0891, 0.5694, 0.4009], ["O", "2i", 0.1129, 0.9655, 0.176], ["O", "2i", 0.1753, 0.1752, 0.8983], ["O", "2i", 0.2331, 0.5619, 0.7216], ["O", "2i", 0.2485, 0.1334, 0.2879], ["O", "2i", 0.272, 0.8993, 0.8556], ["O", "2i", 0.287, 0.4109, 0.8865], ["O", "2i", 0.299, 0.311, 0.7024], ["O", "2i", 0.3269, 0.8427, 0.6272], ["O", "2i", 0.3511, 0.6753, 0.4738], ["O", "2i", 0.3797, 0.7828, 0.0238], ["O", "2i", 0.3799, 0.092, 0.0929], ["O", "2i", 0.4093, 0.1442, 0.5287], ["O", "2i", 0.4009, 0.3499, 0.4057], ["O", "2i", 0.4305, 0.562, 0.2495], ["O", "2i", 0.448, 0.9139, 0.2375], ["O", "2i", 0.4889, 0.311, 0.1562]], "relaxed_in": "r²SCAN+rVV10", "starting_structure": "a measured one from the Crystallography Open Database"}, "values": {"refractive_index_at_long_wavelengths": 1.75, "electronic_permittivity": 3.05, "refractive_index_at_589_nm": 1.77, "refractive_index_at_589_nm_by_polarisation": {"at 43° from c": 1.75, "at 42° from b": 1.78, "at 52° from a": 1.79}, "birefringence_at_long_wavelengths": 0.031, "birefringence_at_589_nm": 0.035, "abbe_number": 44, "onset_of_direct_absorption_at_1_per_μm_eV": 6.06, "onset_above_band_gap_eV": 0.08, "onset_of_direct_absorption_at_10_per_μm_eV": 6.15, "direct_absorption_at_589_nm_per_μm": 0, "efficiency_of_an_ideal_solar_cell_0.5_μm_thick_by_direct_absorption_percent": 0.0}, "ground_state": {"method": "r²SCAN+rVV10", "program": "dft", "energy_above_hull_meV_per_atom": 0, "magnetic_order": "none"}, "notes_on_the_results": {"notes": ["Every transition is moved up by 0.99 eV, which makes the least direct gap 6.06 eV, as in HSE06. The band gap in HSE06 is 5.98 eV, and without phonons nothing is absorbed between the two.", "The transition across r²SCAN+rVV10's least direct gap, at a point near k = (−0.43, 0.4, 0.22), is weak: its Kane energy 2|p|²/m is 0.24 eV, as a mean over polarisations. The first transition at that point whose mean Kane energy is 1 eV or more lies 0.13 eV higher. But absorption is strong just above that gap, so the transition across the least direct gap doesn't describe the edge.", "Some polarisation reaches 1 per μm at 6.06 eV, and at 6.17 eV all of them do, a spread of 0.11 eV. The first polarisation lies at 35° from b and the last at 14° from c, 89° apart.", "Up to 13 eV, the mean ε₂, smoothed, has peaks of 2.9 at 6.7 eV, 2.5 at 8.5 eV and 3.3 at 11.1 eV.", "Spin–orbit coupling, which is left out, narrows the least direct gap by 0.20 eV, and may move the onsets by as much.", "The onsets share the error of HSE06's gap. In our tests on crystals other than halides to which it gave 4 to 6 eV, HSE06 missed 14 measured band gaps by 0.4 eV on average, nearly always too narrow, and 28 edges of absorption by as much, either way.", "The remaining notes are on the crystal's structure and ground state.", "The ground state's band edges weren't searched for again with spin–orbit coupling, so its gap with that may be too wide."]}, "run_times": {"this_property": ["HSE06 single point with band energies (58 atoms, 8 k-points, bands at 7 k-points): 86 s on 32 vCPUs (AMD EPYC).", "r²SCAN+rVV10 single point with independent-particle optics, 2 runs (58 atoms, 30 k-points): 66 s (1 k-point for the optics, 106 empty bands) and 25 min (166 empty bands) on 16 vCPUs (AMD EPYC).", "Together these used 7.8 vCPU-hours."]}}